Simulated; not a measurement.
{"formula": "HfTe2", "space_group": "P-3m1", "property": "sound speeds, the Debye temperature, and rough estimates of the thermal conductivity", "method": {"name": "Christoffel's equation for sound, starting from the crystal as relaxed in r²SCAN", "program": "VASP 6.6.1", "run_in": "r²SCAN", "by_quantity": ["Debye temperature, longitudinal speed of sound, transverse speed of sound: r²SCAN, from the elastic constants"], "in_general": "The elastic constants, from strained cells in the ground state's own method, give the speeds and the Debye temperature. Cahill's model gives the conductivity of a glass, and Slack's formula a rough one for the crystal, with no scattering calculated and the anharmonicity guessed from Poisson's ratio. In our test on 51 measured crystals, with r²SCAN's elastic constants, Slack's was typically off by a factor of 2.6, either way. The ground state's own program gives the stresses. Our own scripts fit the elastic constants to them, and apply the published formulas.", "caveats": ["r²SCAN has no long-range dispersion forces, so any speed that rests on contacts between neutral layers, chains or molecules is unsure."]}, "notes": ["r²SCAN has no long-range dispersion forces, so any speed that rests on contacts between neutral layers, chains or molecules is unsure."], "values": {"longitudinal_sound_speed_of_a_polycrystal_in_km/s": 2.36, "shear_sound_speed_of_a_polycrystal_in_km/s": 1.46, "Debye_mean_of_the_sound_speeds_in_km/s": 1.44, "highest_sound_speed_in_any_direction_in_km/s": 3.29, "lowest_sound_speed_in_any_direction_in_km/s": 0.98, "acoustic_impedance_of_a_polycrystal_in_MRayl": 17.5, "Debye_temperature_from_the_elastic_constants_in_K": 135, "least_lattice_thermal_conductivity_at_300_K_by_Cahill's_model_in_W/(m_K)": 0.28, "lattice_thermal_conductivity_at_300_K_by_Slack's_formula_in_W/(m_K)": null}, "structure": {"cell": {"a": 4.003, "c": 6.999}, "sites": [["Hf", "1a", 0, 0, 0], ["Te", "2d", "1/3", "2/3", 0.248]], "relaxed_in": "r²SCAN", "starting_structure": "a calculated one from the Materials Project"}, "notes_on_the_results": {"notes": ["Sound, from the elastic constants by VASP's r²SCAN: in a polycrystal 2.36 km/s lengthwise and 1.46 in shear, from a bulk modulus of 20.5 GPa, a shear modulus of 15.7 GPa and a density of 7.42 g/cm³. Its acoustic impedance is 17.5 MRayl.", "The three waves' speeds in km/s are 3.29, 2.09 and 0.98 along a; 1.61, 0.99 and 0.99 along c. Over all directions they range from 0.98 to 3.29.", "Debye temperature: 135 K, from a mean speed of 1.44 km/s, which is over the single crystal's directions and weights the slowest waves most.", "Cahill's model gives 0.28 W/(m K) at 300 K for the conductivity that its lattice would have as a glass, which is roughly the least that it could have.", "In r²SCAN it is a metal, whose electrons carry and scatter heat, so Slack's estimate is left out."]}, "run_times": {"this_calculation": ["The learned potential PET-OMat, finite-difference Hessian to precondition DFT's relaxation, 4 runs (3 atoms): 8 s each on 4 vCPUs (AMD EPYC), summing to 32 s.", "VASP, r²SCAN relaxation in a fixed cell for the elastic constants, 4 runs (3 atoms, 3,564 k-points): from 8.0 min (3 steps) to 11 min (4 steps) on 32 vCPUs (AMD EPYC), summing to 36 min.", "Together these used 19 vCPU-hours."]}}